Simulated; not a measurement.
{"formula": "HgInUBr6", "space_group": "P-31c", "property": "magnetic ground state among collinear orders", "method": {"name": "r²SCAN+U (U = 1 eV on uranium)", "program": "dft", "known_error": "On oxides and halides of Ce and uranium we have tested it on only two measured magnets, which are too few to give its error."}, "notes": ["The moments are spins alone, and a site's is that within a sphere whose radius is about 0.4 of its atom's shortest bond.", "The values with spin–orbit coupling rest on a further run, with no atom moved and the spins started along c. All the others leave it out. A small change in an actinide's spin doesn't show that the coupling matters little.", "The moments on uranium are the spins alone, without the orbital moment, which opposes the spin and is usually as large or larger. The real moments on uranium, and their order, may be quite different, or they may vanish.", "In our tests on UO₂, CeO₂ and CeF₃, the gap in r²SCAN+U was about 1 to 3 eV too narrow (against the measured gaps in Chen and Kaltsoyannis, J. Phys. Chem. C 126, 11426, 2022; Lukens et al., Chemical Science, 2023; and Itoh et al., Journal of Luminescence, 2009)."], "caution": "Some of these results are doubtful; see the notes after them.", "values": {"magnetic_order": "antiferromagnetic", "kind_of_order_is_decided_in_this_method": true, "net_moment_μB_per_formula_unit": 0.0, "site_moments_μB": {"U": [1.36, -1.36], "Br": [0.05, -0.05]}, "with_spin_orbit": {"sizes_of_spin_moments_μB": {"U": 1.22}}, "without_it_on_the_same_k_points": {"sizes_of_spin_moments_μB": {"U": 1.36}}, "list_of_orders": [{"order": "the ground state's order (spins opposed in 2/3 of the U–U pairs at 8.02 Å and 1/3 at 8.29 Å)", "energy_meV_per_magnetic_atom": -3.6}, {"order": "spins opposed in 2/3 of the U–U pairs at 8.02 Å and half at 8.29 Å", "energy_meV_per_magnetic_atom": -3.0}, {"order": "spins opposed in 2/3 of the U–U pairs at 8.02 Å and 2/3 at 8.29 Å", "energy_meV_per_magnetic_atom": -2.4}, {"order": "spins opposed in none of the U–U pairs at 8.02 Å and all at 8.29 Å", "energy_meV_per_magnetic_atom": -1.3}, {"order": "parallel spins", "energy_meV_per_magnetic_atom": 0}]}, "structure": {"cell": {"a": 8.022, "c": 13.757}, "sites": [["Hg", "2b", 0, 0, 0], ["In", "2c", "1/3", "2/3", 0.25], ["U", "2d", "2/3", "1/3", 0.25], ["Br", "12i", 0.0494, 0.3974, 0.6372]], "relaxed_in": "r²SCAN+U (U = 1 eV on uranium)", "starting_structure": "a calculated one from the Alexandria database"}, "ground_state": {"method": "r²SCAN+U", "program": "dft", "energy_above_hull_meV_per_atom": 195}, "notes_on_the_results": {"notes": ["By their coarse meshes of k-points, the list's energies can be several meV off.", "Spins are opposed in 2/3 of the U–U pairs at 8.02 Å and in 1/3 at 8.29 Å. The spins form (100) layers 2.3 to 4.6 Å apart, two up and two down. With its spins parallel, the net moment is 1.00 μB per formula unit, which counts the spin outside the spheres too.", "This is the lowest state found from 12 collinear starts. The list's distances and energies, per U, are from rougher runs with fewer k-points, on the structure relaxed from parallel spins. With the full k-points, and relaxed only where that promised a gain, this state lies 3.6 meV per U below parallel spins. Relaxing this order promised next to no gain, so its structure is the one to which the parallel start relaxed. The list leaves out further states, from −0.6 up.", "The electrons with a U may settle in several states, and this is the lowest that a search found in this cell.", "The ground state's band edges weren't searched for again with spin–orbit coupling, so its gap with that may be too wide."]}}